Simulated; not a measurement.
{"formula": "Ba2PI", "space_group": "R-3m", "property": "spin–orbit splittings at the band edges", "method": {"name": "r²SCAN with spin–orbit coupling", "program": "dft", "known_error": "In our tests on 11 semiconductors with no atom heavier than tellurium, r²SCAN's split-off energies were typically 5% under the measured ones (in Carrier and Wei, arXiv:cond-mat/0403409), while its gaps are usually too narrow, and its spin splittings have had only one test against measurement (Sakano et al., arXiv:1205.3005)."}, "notes": ["The bands, and so the gap, were made self-consistent with spin–orbit coupling, with no atom moved.", "The crystal has an inversion, which with time reversal keeps every level twofold, so no band's spins are split.", "Coordinates of k are in the reciprocal axes of the conventional cell.", "The remaining notes are on the crystal's structure and ground state.", "The gap in r²SCAN+rVV10 is typically 20 to 30% too narrow, by our tests."], "values": {"r²SCAN_gap_without_the_coupling_eV": 1.5, "r²SCAN_gap_with_the_coupling_eV": 1.47, "valence_top_at": "zone-boundary point k = (0, 0.5, 1)", "conduction_bottom_at": "zone-boundary point k = (0, 0.5, 1)", "valence_spin_splitting_meV": 0, "valence_spin_splitting_coefficient_α_eV_Å": 0, "conduction_spin_splitting_meV": 0, "conduction_spin_splitting_coefficient_α_eV_Å": 0}, "structure": {"cell": {"a": 4.728, "c": 24.734}, "sites": [["Ba", "6c", 0, 0, 0.2664], ["P", "3a", 0, 0, 0], ["I", "3b", 0, 0, 0.5]], "relaxed_in": "r²SCAN+rVV10", "starting_structure": "a calculated one, made by putting other elements into a structure from the Materials Project or the Crystallography Open Database and relaxing it with the learned potential PET-OMat"}, "ground_state": {"method": "r²SCAN+rVV10", "program": "dft", "energy_above_hull_meV_per_atom": 0, "magnetic_order": "none"}, "notes_on_the_results": {"notes": ["Without the coupling, neither edge is a threefold level that lies clear of the other bands, so no split-off energy is given."]}, "run_times": {"this_property": ["r²SCAN single point, 2 runs (4 atoms): 5 s (64 k-points) and 10 s (256 k-points) on 4 vCPUs (Intel Xeon).", "r²SCAN single point with band energies, 2 runs (4 atoms, 64 k-points): 7 s (bands at 48 k-points) and 8 s (bands at 6 k-points) on 4 vCPUs (Intel Xeon).", "r²SCAN+SOC single point with band energies (4 atoms, 64 k-points, with a search for the band edges over many further k-points): 8 s on 16 vCPUs (Intel Xeon).", "Together these used 4.1 vCPU-minutes."]}}